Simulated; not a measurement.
{"formula": "CrPd3Au12", "space_group": "P4/mmm", "property": "Mössbauer parameters", "of": {"nucleus": "197Au"}, "method": {"name": "r²SCAN", "program": "dft", "known_error": "Those of linear gold(I) were 11 to 38% too small, and those of square-planar gold(III) up to 1.9 mm/s off, most of all where the measured one is near zero. These runs use the DFT code's usual PAW data, as the ground state did."}, "notes": ["The hyperfine field rests on the calculated magnetic order, leaves out its orbital and dipolar parts, which can be as large, and isn't given as a value. It has hardly been tested at this nucleus, and may be several times off.", "Spin–orbit coupling is left out, which can move the gradients at and beside Au. In our tests it moved some heavy elements' by next to nothing, and Bi's in Bi₂Se₃ by over half.", "The gradients are those of the magnetic state, whose order, uneven filling of the orbitals or slight distortion can give a site a gradient or an asymmetry that the structure's symmetry forbids.", "The remaining notes are on the crystal's structure and ground state.", "r²SCAN puts the magnetic metals Cr, Fe and Co too low in energy beside many of their compounds, so one that has been made can seem unstable, most of all where that element is among its competing phases.", "r²SCAN can give a metal moments that are too large, or that the real one lacks, and can choose the wrong order."], "caution": "Some of these results are doubtful; see the notes after them.", "structure": {"cell": {"a": 4.073, "c": 16.289}, "sites": [["Cr", "1a", 0, 0, 0], ["Pd", "1b", 0, 0, 0.5], ["Pd", "2g", 0, 0, 0.2511], ["Au", "1c", 0.5, 0.5, 0], ["Au", "1d", 0.5, 0.5, 0.5], ["Au", "2h", 0.5, 0.5, 0.2507], ["Au", "4i", 0, 0.5, 0.1253], ["Au", "4i", 0, 0.5, 0.3755]], "relaxed_in": "r²SCAN", "starting_structure": "a calculated one from the Alexandria database"}, "values": {"sites": {"Au1": {"isomer_shift_mm_per_s": null, "quadrupole_splitting_mm_per_s": -0.52, "Vzz_1e21_V_per_m2": -4.87, "asymmetry": 0, "Vzz_axis": "along c", "contact_hyperfine_field_T": null}, "Au2": {"isomer_shift_mm_per_s": null, "quadrupole_splitting_mm_per_s": 0.34, "Vzz_1e21_V_per_m2": 3.22, "asymmetry": 0, "Vzz_axis": "along c", "contact_hyperfine_field_T": null}, "Au3": {"isomer_shift_mm_per_s": null, "quadrupole_splitting_mm_per_s": 0.39, "Vzz_1e21_V_per_m2": 3.67, "asymmetry": 0, "Vzz_axis": "along c", "contact_hyperfine_field_T": null}, "Au4": {"isomer_shift_mm_per_s": null, "quadrupole_splitting_mm_per_s": 0.06, "Vzz_1e21_V_per_m2": 0.59, "asymmetry": 0.04, "Vzz_axis": "at right angles to c", "contact_hyperfine_field_T": null}, "Au5": {"isomer_shift_mm_per_s": null, "quadrupole_splitting_mm_per_s": 0.35, "Vzz_1e21_V_per_m2": 3.26, "asymmetry": 0.06, "Vzz_axis": "at right angles to c", "contact_hyperfine_field_T": null}}}, "ground_state": {"method": "r²SCAN", "program": "dft", "energy_above_hull_meV_per_atom": 10, "magnetic_order": "antiferromagnetic"}, "notes_on_the_results": {"notes": ["The parameters are for atoms at rest. Velocities are for the γ ray of 77.3 keV. The splitting has the sign of eQVzz, for the ground level's tabulated quadrupole moment Q of +547 mb (Stone, IAEA, INDC(NDS)-0833, 2021). A site's number counts its element's sites in the structure's order.", "At Au1 the isomer shift comes out as +0.92 mm/s.", "At Au1, a coarser mesh of k-points changes the quadrupole splitting by 0.03 mm/s.", "At Au1 the calculation gives a contact hyperfine field of zero.", "At Au2 the isomer shift comes out as −0.34 mm/s.", "At Au2 the calculation gives a contact hyperfine field of zero.", "At Au3 the isomer shift comes out as −0.27 mm/s.", "At Au3 the calculation gives a contact hyperfine field of zero.", "At Au4 the isomer shift comes out as +0.35 mm/s.", "At Au4, a coarser mesh of k-points changes the quadrupole splitting by 0.01 mm/s.", "At Au4 the calculation gives a contact hyperfine field of zero.", "At Au5 the isomer shift comes out as −0.33 mm/s.", "At Au5 the calculation gives a contact hyperfine field of zero.", "By Löwdin's projections in the DFT code, Au1's d orbitals hold 9.74 electrons, and dxy + dx²−y² − (dxz + dyz)/2 − dz² is −0.01, with z along the axis of Vzz; Au3's d orbitals hold 9.76 electrons, and dxy + dx²−y² − (dxz + dyz)/2 − dz² is +0.01, with z along the axis of Vzz; Au5's d orbitals hold 9.76 electrons, and dxy + dx²−y² − (dxz + dyz)/2 − dz² is +0.01, with z along the axis of Vzz. These counts move charge from anions to cations, so they compare only between sites with like neighbours, and to about 0.03 electron. A positive imbalance makes Vzz more positive, but uneven p orbitals, which aren't counted, often outweigh it.", "The isomer shift is against a source in Pt, from the density at the nucleus by a straight line that is fitted to the measured shifts of 12 sites. It misses those by nearly a fifth of their range, so the shift isn't given as a value."]}, "run_times": {"this_property": ["r²SCAN single point with electric field gradients (32 atoms, 196 k-points, spin-polarised): 7.5 min on 16 vCPUs (Intel Xeon).", "r²SCAN single point with electric field gradients on a coarser k-mesh as a check (32 atoms, 100 k-points, spin-polarised): 43 s on 16 vCPUs (Intel Xeon).", "r²SCAN single point (32 atoms, 294 k-points, spin-polarised): 6.2 min on 16 vCPUs (Intel Xeon).", "Together these used 3.8 vCPU-hours."]}}